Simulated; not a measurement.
{"series": "Zn(C2H5)2*, on the clean faces of conductors", "what_changes": "the face", "about": "These values are gathered from the members' own records, and the series may have further members that aren't given here. A pair of members is compared in the methods that have both. The methods disagree on it if two put it in opposite orders, each by more than any stated margin, and it's otherwise too close to tell if one is within that margin. Signs are counted likewise. A percentage is null where the mean size is within the margin. Agreement between methods doesn't show that they're right.", "quantities": [{"quantity": "the energy of Zn(C2H5)2(g) → Zn(C2H5)2*, in eV", "methods_and_checks": ["Plane-wave PAW DFT. rev-vdW-DF2 made the structures and vibrations, from starts that learned potentials proposed, and r²SCAN+rVV10, optB88-vdW and RPBE are single points on those structures. optB88-vdW is close kin to rev-vdW-DF2, so their agreement shows little, and RPBE has no dispersion, so it binds large fragments too weakly. A star marks what is adsorbed. Each fragment is alone in its cell on a clean face, where a film that grows is crowded and rough. Energies are electronic, with no zero-point energy unless they say so. Against 9 binding energies of H, O and small molecules on Ru, Rh and Ir, derived from measurements, the mean absolute error was 0.33 eV (29% of the mean size) in rev-vdW-DF2, 0.49 (43%) in r²SCAN+rVV10, 0.33 (29%) in optB88-vdW and 0.29 (25%) in RPBE. In rev-vdW-DF2, all of them were too strong. RPBE's error is mostly that of NH₃ and two alkanes, which it binds too weakly or not at all. In rev-vdW-DF2, 7 differences between them of over 0.2 eV (0.61 on average) were 25% off, and 100% had the right sign. So rev-vdW-DF2 missed our pass mark (0.2 eV and 25%, with differences under 50% off and 85% right in sign). Trends between faces are barely tested. No measured case had a halogen, a precursor or a large ligand, or was on Mo or a compound. In all 26 whole reactions that were checked against tabulated enthalpies (of metal halides, carbonyls and RuO₄), all four methods put the way from the gaseous precursor to the film too far uphill, by a mean 1.6 to 1.9 eV a molecule (47% to 57% of the mean size). Their spread doesn't show this error, and how it's shared among the steps is unknown."], "members": [{"member": "Ir(111)", "note": "In DFT 1 of its 4 starts didn't stay whole, and the lowest of those became Zn(C2H5)* + C2H5*, so this minimum may be a high and short-lived one, whose energy is no guide to how strongly the face binds it.", "rev-vdW-DF2": -1.87, "r²SCAN+rVV10": -2.52, "optB88-vdW": -1.81, "RPBE": -0.04}, {"member": "Mo(110)", "note": "In DFT 1 of its 5 starts didn't stay whole, and the lowest of those became Zn(C2H5)* + C2H5*, so this minimum may be a high and short-lived one, whose energy is no guide to how strongly the face binds it.", "rev-vdW-DF2": -1.69, "r²SCAN+rVV10": -2.01, "optB88-vdW": -1.71, "RPBE": -0.44}, {"member": "Ni(111)", "note": "In DFT 1 of its 2 starts didn't stay whole, and the lowest of those became Zn(C2H5)* + C2H5*, so this minimum may be a high and short-lived one, whose energy is no guide to how strongly the face binds it.", "rev-vdW-DF2": -1.15, "r²SCAN+rVV10": -1.48, "optB88-vdW": -1.2, "RPBE": 0.25}, {"member": "Pt(111)", "note": "In DFT 4 of its 5 starts didn't stay whole, and the lowest of those became Zn(C2H5)* + C2H5*, so this minimum may be a high and short-lived one, whose energy is no guide to how strongly the face binds it.", "rev-vdW-DF2": -1.57, "r²SCAN+rVV10": -1.93, "optB88-vdW": -1.65, "RPBE": -0.33}, {"member": "W(110)", "note": "In DFT 2 of its 5 starts didn't stay whole, and the lowest of those became Zn(C2H5)* + C2H5*, so this minimum may be a high and short-lived one, whose energy is no guide to how strongly the face binds it.", "rev-vdW-DF2": -1.81, "r²SCAN+rVV10": -2.24, "optB88-vdW": -1.8, "RPBE": -0.56}], "agreement": {"margin": 0.05, "all methods but RPBE": {"on_each_member's_sign": {"agree": 5, "disagree": 0}, "on_each_pair's_order": {"agree": 9, "disagree": 0, "too_close_to_tell": 1}}, "all methods": {"on_each_member's_sign": {"agree": 3, "disagree": 1, "too_close_to_tell": 1}, "on_each_pair's_order": {"agree": 7, "disagree": 3}}, "r²SCAN+rVV10 against rev-vdW-DF2": {"on_each_member's_sign": {"agree": 5, "disagree": 0}, "on_each_pair's_order": {"agree": 10, "disagree": 0}, "mean_difference": -0.418, "mean_absolute_difference_as_percent_of_the_mean_size": 25.8, "mean_absolute_difference_in_changes_between_members_as_percent_of_their_mean_size": 45.2}, "optB88-vdW against rev-vdW-DF2": {"on_each_member's_sign": {"agree": 5, "disagree": 0}, "on_each_pair's_order": {"agree": 9, "disagree": 0, "too_close_to_tell": 1}, "mean_difference": -0.016, "mean_absolute_difference_as_percent_of_the_mean_size": 2.7, "mean_absolute_difference_in_changes_between_members_as_percent_of_their_mean_size": 20.2}, "RPBE against rev-vdW-DF2": {"on_each_member's_sign": {"agree": 3, "disagree": 1, "too_close_to_tell": 1}, "on_each_pair's_order": {"agree": 7, "disagree": 3}, "mean_difference": 1.39, "mean_absolute_difference_as_percent_of_the_mean_size": 86.2, "mean_absolute_difference_in_changes_between_members_as_percent_of_their_mean_size": 79.2}}}]}